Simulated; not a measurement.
{"film": "amorphous In₂O₃", "defect": "one or two trapped holes", "series": "Trapped holes in amorphous In₂O₃, from site to site", "method": "Plane-wave PAW DFT in our DFT code, at the one k-point (¼, ¼, ¼) and at the film's own fixed lattice. r²SCAN found the structures, with the middle of a smooth cutoff at 330 eV in the searches and then at 540 eV. HSE06, DD-PBE0 and HISS are single points at those structures, at 510 eV. DD-PBE0 has 1/ε∞ = 0.243 of exact exchange, by the film's calculated ε∞, and HISS is a double range-separated hybrid. An even number of electrons was relaxed without spin, and then tested for a lower magnetic state in r²SCAN, but not in the hybrids. \"HSE06, relaxed\" is no single point, but has each structure converged again in HSE06. At each charge DFT relaxed starting structures about the site. Where a first round of those gave a form of the wanted sort, with an even number of electrons, a learned potential proposed more. The lowest form of that sort was taken, which needn't be the lowest in the cell. Where hops were searched, it then settled, step by step, into any lower minimum that it reaches with its charge kept, either over less than 0.2 eV or, if that minimum is no hop away, by a way no higher than its lowest hop. The film wasn't annealed about it. No atom comes or goes, and charge 0 is the perfect film. At +2 two O are bonded, as a peroxide. The first starts lay within about 3.5 Å of the chosen O, and were followed wherever they relaxed to. At +1 one hole is trapped, within 4.2 Å of the chosen O, and may lie on other atoms. A single hole counts as trapped if two atoms have at least 0.45 of its spin in r²SCAN, by Hirshfeld's moments. r²SCAN tends to spread a hole, and to distort the film too little about it. It may find none where a hybrid would, and the hybrids' single points may bind one too weakly. That, or a missed form, would make the correlation energy U too low. So a hole was also relaxed in HSE06 directly, with the metals pushed back from one O near the defect, and the spin set there. It began from r²SCAN's lowest minimum, or from the form with no hole, and r²SCAN's starts may include its result. In \"HSE06, relaxed\", levels and comparisons between sites take the lower of the two forms, unless that hole went over 4.2 Å away. Where it's over 0.1 eV the lower, those comparisons leave out the other methods' values that involve this charge, as a film's means always do. They leave out those values in every method where HSE06's hole didn't stay at the defect, and r²SCAN's lies over 0.2 eV above one that spread or went elsewhere. A formation energy has the Fermi level at the same method's conduction edge and has Kumagai and Oba's correction for a charge's images. A level (q/q′) is the Fermi level at which those charges' lowest forms tie. Unless they say otherwise, levels are counted from the same method's conduction edge in the perfect cell, with its atoms at rest, so a positive one is in the band. The valence edge is that cell's highest filled level, and a level under it means that the holes would rather be in the band. Two charges' forms may lie at different places, and what is calculated from both then includes the energy of that move. The edges are from a 2×2×2 mesh through Γ. Electrons that spread over more than a quarter of the atoms are the band's, and give no value. Atoms' charges and spins, lengths and harmonic wavenumbers are r²SCAN's, the last with all but the defect's own atoms held. A free energy adds the ideal gases, those atoms' modes and an O₂'s spin states, less the chosen O's three modes for each O of the film that those atoms include or replace, and no other change in the film's vibrations or edges. To see whether the glass itself had relaxed, each of r²SCAN's forms was undone and relaxed, which can miss a gain. A form one hop away wasn't, and may include one. It's the end of a hop that was recorded, and others may end lower. In, Ga and Zn count as bonded to O, F or N within 2.65, 2.35 and 2.5 Å, and to Cl within 0.35 more. Two anions are bonded within 2.1 Å, or 2.3 with Cl. A metal's count of O leaves out an added O₂. Its bond to O is broken or made if it passes that length by 0.15 Å on both sides. Coordinates are in Å from the middle of the defect's anions, or from the O that has most of a lone hole, as are a form's distances to the chosen site and to other forms. The film's change leaves out any atom that is added or taken out, with its bonds.", "film's_making": "The film is modelled by 7 cubic, periodic and stoichiometric cells of 180 atoms, with no surface and no hydrogen of their own. A learned potential cooled each from a melt, at 30 K/ps from 1,900 to 700 K, at no pressure. Most compositions were cooled more slowly, but those like this one then tend to crystallise. 5 more of this film's cells were dropped for beginning to crystallise. r²SCAN relaxed the cells to zero pressure, though a cube keeps a shear stress of about 1 GPa, and aged them: it put a vacancy (neutral, and +2) or a proton at each O, or a hydride beside each metal atom, relaxed, undid that and relaxed again, and kept any form that was over 0.04 eV lower with no O–O or metal–metal bond. A wider search can still find lower ones. A sputtered or ALD film isn't made so, and its structure may differ.", "known_errors": "At 30 sites of ten such defects in three compositions, r²SCAN's search was repeated with up to twice the starts and other random shakes. Of their 55 forms, 51 kept their energy within 0.05 eV. The other four differed by 0.3 to 0.5 eV (20 to 35% of r²SCAN's mean gap), two each way, so a search can miss a lower form. In cells four times as large, relaxed again in r²SCAN at the lower cutoff and with no new search, 55 formation energies moved by 0.13 eV, and 39 levels by 0.12 (root mean squares; both about 9% of that gap). Those of charged added O, of two holes and of two trapped electrons moved by up to 0.5. One lone hole spread further there. At the same structures, 16 r²SCAN levels differed in VASP by 0.04 eV, and 47 formation energies by 0.08 (root mean squares; 3 and 6% of that gap). From each method's conduction edge, 27 two-electron levels of added O, and of N, F or Cl in an O's place, lay on average 0.60 eV higher in r²SCAN than in the RPA with G₀W₀'s edge, and 0.42 higher in HSE06 (20 and 14% of G₀W₀'s gap). DD-PBE0's and HISS's differed from the RPA's by 2 and 4% of it (root mean squares).", "lab_check": "No energy or level of this defect in an amorphous film was compared with a measurement, so those and their trends with composition are unchecked. We found no sound measured energy of a peroxide of In, Ga or Zn. In crystals, the enthalpies of making Li₂O₂, SrO₂ and BaO₂ from their metals' oxides and O₂ were compared with measured ones, at 298 K and with r²SCAN's harmonic modes. HSE06's were too high by 0.29 eV for each added O (a root mean square; 49% of their size), which misses our bar of 0.2 eV, DD-PBE0's by 49%, HISS's by 41% and r²SCAN's by 27%. HSE06's changes between metals were off by 17% of the measured changes, within our bar of 50%. In crystalline β-Ga₂O₃ a spin resonance is put down to a hole that traps itself on one O, though that is disputed. r²SCAN's search found none there, which is a miss. HSE06's direct relaxation was added after that, and so doesn't count, but traps one, with its level 0.14 eV (3% of the gap) over the valence edge. HSE06's gap of amorphous InGaZnO₄ is 21% under measured ones, and DD-PBE0's and HISS's are 8 to 9% over.", "cell": {"atoms": "In72 O108", "side_Å": 13.59, "film's_density_g/cm³": 6.77}, "site": "cell 7, site 147, an O that was chosen for having the largest share of its cell's highest filled level in r²SCAN", "that_O_in_the_perfect_film": {"its_metals_(and_how_many_O_each_has)": "In at 2.05 Å (5 O), In at 2.07 Å (6 O), In at 2.08 Å (5 O)", "Bader_charge_e": -1.27, "electron's_potential_energy_over_the_mean_at_O_eV": 0.71, "atoms_within_3.5_Å_of_it_xyz": "O 0.00 0.00 0.00; In 1.45 0.95 1.09; In -1.69 -0.81 0.89; In 0.59 -0.29 -1.97; O -1.30 0.48 -2.50; O 0.09 2.72 0.95; O 2.43 0.59 -1.49; O 1.96 -0.86 1.98; O -0.55 -2.71 1.21; O -1.06 -0.55 2.93; O -2.67 -1.56 -0.83; O -2.90 0.99 1.02; O -0.03 -2.12 -2.77"}, "cell's_gap_eV": {"r²SCAN": 1.05, "HSE06": 2.04, "DD-PBE0": 2.67, "HISS": 3.0, "HSE06, relaxed": 2.14}, "calculated_static_permittivity_in_the_correction": 15.9, "charges": [{"charge": "+2", "starting_structures": "66", "it_is": "a peroxide ion", "bonds": ["O–O at 1.508 Å"], "its_anions": [{"atom": "O", "its_metals_(and_how_many_O_each_has)": "In at 2.20 Å (5 O), In at 2.30 Å (6 O), In at 2.35 Å (7 O)", "Bader_charge_e": -0.72}, {"atom": "O", "its_metals_(and_how_many_O_each_has)": "In at 2.27 Å (7 O), In at 2.27 Å (6 O), In at 2.35 Å (5 O)", "Bader_charge_e": -0.72}], "from_the_chosen_site_Å": 1.41, "film's_change": {"furthest_move": "O by 1.44 Å", "move_over_0.5_Å": "7 O and 2 In", "bonds_broken": "2 In–O", "bonds_made": "5 In–O"}, "atoms_within_3.5_Å_xyz": "O -0.32 0.16 -0.66; O 0.32 -0.16 0.66; In 1.76 -0.90 -0.92; In -1.22 -1.01 2.10; In -1.41 -1.69 -1.47; In -0.71 2.22 -1.34; O -2.17 -1.74 0.38; In 2.02 0.86 1.92; O 1.21 2.63 -0.67; O 0.61 -2.45 -1.58; O 3.10 0.45 -0.01; O -2.31 0.80 2.22; O 1.72 0.37 -2.82; O 0.42 1.79 2.90", "its_own_atoms'_wavenumbers_cm⁻¹": [827, 477, 386, 286, 216, 202], "formation_energy_eV": {"r²SCAN": 1.75, "HSE06": 2.18, "DD-PBE0": 2.73, "HISS": 3.26, "HSE06, relaxed": 2.22}, "of_which_the_images'_correction_in_r²SCAN_eV": 0.42}, {"charge": "+1", "starting_structures": "11", "atoms_with_at_least_0.1_of_the_hole's_spin": [{"atom": "O", "its_metals_(and_how_many_O_each_has)": "In at 2.13 Å (5 O), In at 2.15 Å (6 O), In at 2.16 Å (6 O)", "Bader_charge_e": -0.99, "spin": 0.48}, {"atom": "O", "its_metals_(and_how_many_O_each_has)": "In at 2.06 Å (5 O), In at 2.13 Å (6 O), In at 2.20 Å (6 O)", "Bader_charge_e": -1.05, "spin": 0.41, "from_the_first_Å": 2.28}], "from_the_chosen_site_Å": 0.37, "film's_change": {"furthest_move": "O by 1.48 Å", "move_over_0.5_Å": "5 O and 1 In", "bonds_broken": "2 In–O", "bonds_made": "5 In–O"}, "atoms_within_3.5_Å_xyz": "O 0.00 0.00 0.00; In 1.44 1.17 1.05; In -1.69 -0.67 1.15; In 1.03 -0.36 -1.87; O -0.96 0.58 -1.99; O 2.54 0.85 -0.93; O 1.85 -0.57 2.13; O -0.15 2.15 2.06; O -0.50 -2.57 1.44; O -2.67 -1.41 -0.55; O 0.05 -2.07 -2.50; O -2.82 1.13 1.27; In -1.96 -1.25 -2.42; O -1.07 -0.48 3.19; O 2.29 -2.50 -0.33", "formation_energy_eV": {"r²SCAN": 0.89, "HSE06": 1.36, "DD-PBE0": 1.63, "HISS": 2.01, "HSE06, relaxed": 1.38}, "of_which_the_images'_correction_in_r²SCAN_eV": 0.12, "the_hole_as_it_relaxed_in_HSE06_directly,_with_that_method's_lengths_and_spins": {"atoms_with_at_least_0.1_of_the_hole's_spin": [{"atom": "O", "its_metals_(and_how_many_O_each_has)": "In at 2.15 Å (5 O), In at 2.17 Å (6 O), In at 2.19 Å (6 O)", "spin": 0.61}, {"atom": "O", "its_metals_(and_how_many_O_each_has)": "In at 2.05 Å (5 O), In at 2.10 Å (5 O), In at 2.19 Å (6 O)", "spin": 0.32, "from_the_first_Å": 2.24}], "from_the_chosen_site_Å": 0.39, "from_the_other_charges'_forms_Å": {"+2": 1.2}, "film's_change": {"furthest_move": "O by 1.42 Å", "move_over_0.5_Å": "5 O and 1 In", "bonds_broken": "4 In–O", "bonds_made": "5 In–O"}, "formation_energy_eV": {"HSE06, relaxed": 1.38}}}], "between_the_charges'_forms_in_r²SCAN_Å": {"+2 and +1": 1.1}, "levels_from_the_conduction_edge_eV": {"(+2/0)": {"r²SCAN": -0.88, "HSE06": -1.09, "DD-PBE0": -1.37, "HISS": -1.63, "HSE06, relaxed": -1.11}, "(+2/+1)": {"r²SCAN": -0.86, "HSE06": -0.82, "DD-PBE0": -1.1, "HISS": -1.25, "HSE06, relaxed": -0.84}, "(+1/0)": {"r²SCAN": -0.89, "HSE06": -1.36, "DD-PBE0": -1.63, "HISS": -2.01, "HSE06, relaxed": -1.38}}, "those_levels_over_the_valence_edge_eV": {"(+2/0)": {"r²SCAN": 0.18, "HSE06": 0.95, "DD-PBE0": 1.3, "HISS": 1.37, "HSE06, relaxed": 1.04}, "(+2/+1)": {"r²SCAN": 0.19, "HSE06": 1.22, "DD-PBE0": 1.57, "HISS": 1.75, "HSE06, relaxed": 1.3}, "(+1/0)": {"r²SCAN": 0.17, "HSE06": 0.68, "DD-PBE0": 1.04, "HISS": 1.0, "HSE06, relaxed": 0.77}}, "correlation_energy_U,_the_second_electron's_level_less_the_first's_eV": {"r²SCAN": -0.03, "HSE06": -0.54, "DD-PBE0": -0.53, "HISS": -0.75, "HSE06, relaxed": -0.53}, "notes": ["At charge +2, the film doesn't go back once the defect is undone, but in r²SCAN stays 0.13 eV over where it began.", "At charge +1, the film doesn't go back once the defect is undone, but in r²SCAN stays 0.13 eV over where it began."], "note_on_the_runs": "A run of rough relaxations has up to four, with the time of all and the steps of the longest.", "run_times": ["rough r²SCAN relaxations of a search, in our DFT code, 38 runs (180 atoms): 133 to 2,042 s each on 4 vCPUs (AMD EPYC, Intel Xeon).", "relaxations with a learned potential, and not DFT (180 atoms): 8 s on one shared H100.", "r²SCAN relaxation and single point, in our DFT code, 4 runs (180 atoms): 196 to 844 s each on 8 vCPUs (AMD EPYC, Intel Xeon).", "single points in HSE06, DD-PBE0, HISS, with the search for lower states, in our DFT code, 2 runs (180 atoms): 58 to 147 s each on one H100.", "HSE06 relaxation and single point, in our DFT code, 4 runs (180 atoms): 21 to 74 s each on one H100.", "r²SCAN force constants by finite differences, in our DFT code, 2 runs (180 atoms): 268 to 488 s each on 8 vCPUs (AMD EPYC).", "r²SCAN relaxation and single point, in our DFT code (180 atoms): 17 s on one H200.", "rough r²SCAN relaxations of a search, in our DFT code (180 atoms): 52 s on 8 vCPUs (AMD EPYC).", "single points in HSE06, DD-PBE0, HISS, with the search for lower states, in our DFT code (180 atoms): 46 s on one H200.", "single points in r²SCAN, HSE06, DD-PBE0, HISS, with the search for lower states, in our DFT code (180 atoms): 144 s on one H200.", "single points in HSE06, with the search for lower states, in our DFT code (180 atoms): 45 s on one H200."]}